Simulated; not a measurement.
{"formula": "Li3Co2Fe2O8", "space_group": "P-1", "property": "refractive index and optical absorption", "method": {"name": "r²SCAN+U by independent particles, moved to HSE06's gap, without excitons, local fields, phonons or spin–orbit coupling", "program": "dft", "known_error": "We have no test on magnets, and in our tests on 54 other crystals with direct gaps over 1.2 eV, it missed the refractive index measured below the gap by 3% on average."}, "notes": ["Those differ slightly, which adds to the error of any difference between the runs, and can by itself fail a check.", "In a magnet one shift for all transitions is crude, and those within an ion's own shell, which colour many such crystals, are missing.", "The onsets share the error of HSE06's gap. In our tests on 44 magnetic insulators of 3d metals, HSE06 missed the measured gap, mostly an edge of absorption, by 0.7 eV on average, and was usually too wide.", "The remaining notes are on the crystal's structure and ground state.", "The crystal's structure is within 0.1 Å of space group C2/m.", "In our tests on oxides, the gap in r²SCAN with a U missed measured ones by 0.5 eV on average, and was about as often too wide as too narrow.", "r²SCAN+U can choose the wrong magnetic order, or give one to a crystal that really has none.", "With a U, an order of the d orbitals can distort a crystal far more than it really does."], "caution": "The crystal's structure or ground state is in some doubt; see the notes after the results.", "values": {"refractive_index_at_long_wavelengths": 2.27, "electronic_permittivity": 5.16, "refractive_index_at_589_nm": 2.43, "refractive_index_at_589_nm_by_polarisation": {"at 45° from c": 2.35, "at 13° from b": 2.38, "at 44° from a": 2.55}, "birefringence_at_long_wavelengths": 0.134, "birefringence_at_589_nm": 0.199, "abbe_number": null, "onset_of_direct_absorption_at_1_per_μm_eV": 2.6, "onset_above_band_gap_eV": 0.11, "onset_of_direct_absorption_at_10_per_μm_eV": 2.9, "direct_absorption_at_589_nm_per_μm": 0, "efficiency_of_an_ideal_solar_cell_0.5_μm_thick_by_direct_absorption_percent": 10.0}, "structure": {"cell": {"a": 5.723, "b": 5.747, "c": 5.762, "alpha": 61.35, "beta": 60.69, "gamma": 60.87}, "sites": [["Li", "1a", 0, 0, 0], ["Li", "1b", 0, 0, 0.5], ["Li", "1c", 0, 0.5, 0], ["Co", "1g", 0, 0.5, 0.5], ["Co", "1h", 0.5, 0.5, 0.5], ["Fe", "1e", 0.5, 0.5, 0], ["Fe", "1f", 0.5, 0, 0.5], ["O", "2i", 0.235, 0.2707, 0.271], ["O", "2i", 0.2444, 0.712, 0.2834], ["O", "2i", 0.2493, 0.2771, 0.7156], ["O", "2i", 0.2717, 0.7369, 0.7422]], "relaxed_in": "r²SCAN+U (U = 2.3 eV on Co and 2.5 eV on Fe)", "starting_structure": "a calculated one from the Materials Project"}, "ground_state": {"method": "r²SCAN+U", "program": "dft", "energy_above_hull_meV_per_atom": 65, "magnetic_order": "antiferromagnetic"}, "notes_on_the_results": {"notes": ["Every transition is moved up by 1.18 eV, which makes the least direct gap 2.60 eV, as in HSE06. The band gap in HSE06 is 2.49 eV, and without phonons nothing is absorbed between the two.", "The transition across r²SCAN+U's least direct gap is forbidden or nearly so: its Kane energy 2|p|²/m is under 0.01 eV. No transition at that point up to 3.0 eV higher has a mean Kane energy of 1 eV.", "Some polarisation reaches 1 per μm at 2.60 eV, and at 3.08 eV all of them do, a spread of 0.49 eV. The first polarisation lies at 57° from c and the last at 46° from a, 68° apart.", "Up to 10 eV, the mean ε₂, smoothed by 0.1 eV, has peaks of 1.2 at 2.9 eV and 7.9 at 5.8 eV.", "The mean index rises by 0.2344 from 656 to 486 nm, for an Abbe number of 6.1, which doesn't count, since the crystal absorbs at or near those wavelengths.", "The mean indices, the absorption, its onsets and the efficiency are from n and k averaged over the three principal polarisations, whose permittivities are the eigenvalues of the complex tensor. The electronic permittivity is the mean of those eigenvalues in the static limit, and so needn't be the mean index squared.", "Sunlight (AM1.5G) offers 6.4 mA/cm² above the band gap of 2.49 eV, of which a film 500 nm thick on a mirror, with no reflection at its front, absorbs 5.0 by direct transitions. With only the radiative loss of a perfect absorber with that gap, a film's efficiency would be 10.0%.", "The remaining notes are on the crystal's structure and ground state.", "The crystal's relaxation began in space group C2/m with 15 atoms in the primitive cell, and didn't keep that symmetry.", "In rougher runs, whose k-points may differ, another magnetic order lies only 2.0 meV per magnetic atom above the one that is given, and has a gap in r²SCAN+U that is about 0.4 eV narrower.", "In r²SCAN+U, the closest state found with a higher spin on some of its Co lies 481 meV per such Co above the ground state. The balance between spin states depends strongly on the U, so the real crystal may be in another.", "Its low-spin Co has almost no moment, but its two spins fill different mixtures of the d orbitals. This method can give that near a spin crossover, and it may not be real.", "Its competing phases had fewer starts in their searches, so one with Co may have a lower state too, which would raise the energy above the hull."]}, "run_times": {"this_property": ["HSE06 single point (30 atoms, 32 k-points, spin-polarised): 4.2 min on 16 vCPUs (Intel Xeon).", "PBEsol+U single point (30 atoms, 12 k-points, spin-polarised): 22 s on 4 vCPUs (Intel Xeon).", "PBEsol+U single point (30 atoms, 12 k-points, spin-polarised): 31 s on 16 vCPUs (Intel Xeon).", "PBEsol+U search for the lowest filling of the orbitals (30 atoms, 12 k-points, spin-polarised, light settings): 19 min on 4 vCPUs (Intel Xeon).", "HSE06 single point (30 atoms, 32 k-points, spin-polarised): 31 min on 16 vCPUs (Intel Xeon).", "r²SCAN+U single point with independent-particle optics, 2 runs (30 atoms, 224 k-points, spin-polarised): 11 min (1 k-point for the optics, 76 empty bands) and 70 min (110 empty bands, k·p interpolation between the k-points) on 16 vCPUs (Intel Xeon).", "Together these used 32 vCPU-hours."]}}